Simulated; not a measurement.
{"formula": "C19H14Cl2O2", "space_group": "P-1", "property": "refractive index and optical absorption", "method": {"name": "r²SCAN+rVV10 by independent particles, moved to HSE06's gap, without excitons, local fields, phonons or spin–orbit coupling", "program": "dft", "known_error": "In our tests on three crystals of molecules or rare-gas atoms the refractive index was 6 to 9% too high, partly because their relaxed cells are denser than the measured ones."}, "notes": ["Local fields, which are strong in a molecule or a molecular ion, would lower the index most along its bonds, and can halve the birefringence, though they hardly changed a carbonate's.", "The onsets rest on HSE06's gap, which is too narrow in such crystals, and leave out excitons, which lower a real edge and so take back much of that error, or reverse it. In our two tests, that gap lay 0.3 and 0.4 eV above the measured edge of absorption.", "The remaining notes are on the crystal's structure and ground state.", "In a crystal of molecules, the gap in r²SCAN+rVV10 was typically 35 to 45% narrower than by G₀W₀ in our tests."], "values": {"refractive_index_at_long_wavelengths": 1.79, "electronic_permittivity": 3.2, "refractive_index_at_589_nm": 1.83, "refractive_index_at_589_nm_by_polarisation": {"at 20° from a": 1.72, "at 41° from c": 1.77, "at 49° from b": 2.0}, "birefringence_at_long_wavelengths": 0.256, "birefringence_at_589_nm": 0.285, "abbe_number": 24, "onset_of_direct_absorption_at_1_per_μm_eV": 4.46, "onset_above_band_gap_eV": 0.01, "onset_of_direct_absorption_at_10_per_μm_eV": 4.56, "direct_absorption_at_589_nm_per_μm": 0, "efficiency_of_an_ideal_solar_cell_0.5_μm_thick_by_direct_absorption_percent": 0.0}, "structure": {"cell": {"a": 8.306, "b": 9.639, "c": 11.099, "alpha": 86.39, "beta": 71.69, "gamma": 65.38}, "sites": [["C", "2i", 0.0042, 0.1378, 0.1086], ["C", "2i", 0.079, 0.0078, 0.1701], ["C", "2i", 0.1057, 0.1536, 0.9865], ["C", "2i", 0.1322, 0.6001, 0.018], ["C", "2i", 0.1607, 0.478, 0.1029], ["C", "2i", 0.1554, 0.1334, 0.5391], ["C", "2i", 0.1787, 0.3755, 0.1724], ["C", "2i", 0.2102, 0.1585, 0.6385], ["C", "2i", 0.2194, 0.9875, 0.4841], ["C", "2i", 0.2532, 0.8946, 0.1076], ["C", "2i", 0.2834, 0.0395, 0.9234], ["C", "2i", 0.3178, 0.5178, 0.6848], ["C", "2i", 0.3301, 0.0365, 0.6863], ["C", "2i", 0.3394, 0.8641, 0.5306], ["C", "2i", 0.3554, 0.9095, 0.9855], ["C", "2i", 0.3935, 0.8882, 0.6314], ["C", "2i", 0.3936, 0.0622, 0.7929], ["C", "2i", 0.4179, 0.3793, 0.3708], ["C", "2i", 0.4394, 0.5624, 0.6576], ["H", "2i", 0.0005, 0.9952, 0.2651], ["H", "2i", 0.1325, 0.7747, 0.842], ["H", "2i", 0.1327, 0.5594, 0.928], ["H", "2i", 0.1558, 0.2731, 0.6818], ["H", "2i", 0.1768, 0.9685, 0.4062], ["H", "2i", 0.1947, 0.2854, 0.2347], ["H", "2i", 0.2436, 0.6397, -0.0028], ["H", "2i", 0.207, 0.4818, 0.7116], ["H", "2i", 0.3102, 0.4474, 0.3284], ["H", "2i", 0.3513, 0.3858, 0.4739], ["H", "2i", 0.3876, 0.7506, 0.4871], ["H", "2i", 0.3837, 0.1788, 0.7923], ["H", "2i", 0.4594, 0.0153, 0.2254], ["H", "2i", 0.4924, 0.8201, 0.9392], ["O", "2i", 0.0451, 0.2782, 0.9202], ["O", "2i", 0.4896, 0.2264, 0.3169], ["Cl", "2i", 0.0009, 0.2889, 0.4839], ["Cl", "2i", 0.3472, 0.7305, 0.1841]], "relaxed_in": "r²SCAN+rVV10", "starting_structure": "a measured one from the Crystallography Open Database"}, "ground_state": {"method": "r²SCAN+rVV10", "program": "dft", "energy_above_hull_meV_per_atom": 346, "magnetic_order": "none"}, "notes_on_the_results": {"notes": ["Every transition is moved up by 0.80 eV, which makes the least direct gap 4.46 eV, as in HSE06. That is also its band gap, to within 0.02 eV.", "The transition across r²SCAN+rVV10's least direct gap, at Γ, is forbidden or nearly so: its Kane energy 2|p|²/m is under 0.01 eV. The first transition at that point whose mean Kane energy is 1 eV or more lies 0.91 eV higher.", "Some polarisation reaches 1 per μm at 4.46 eV, and at 4.76 eV all of them do, a spread of 0.30 eV. The first polarisation lies at 36° from c and the last at 39° from b, 88° apart.", "Up to 11 eV, the mean ε₂, smoothed by 0.1 eV, has peaks of 4.4 at 5.5 eV and 2.2 at 7.8 eV."]}, "run_times": {"this_property": ["HSE06 single point with band energies (74 atoms, 12 k-points, bands at 6 k-points): 45 s on 32 vCPUs (Intel Xeon).", "r²SCAN+rVV10 single point with independent-particle optics (74 atoms, 36 k-points, 298 bands, k·p interpolation between the k-points): 2.1 min on 16 vCPUs (Intel Xeon).", "r²SCAN+rVV10 single point with independent-particle optics (74 atoms, 36 k-points, 1 k-point for the optics, 113 empty bands): 63 s on 16 vCPUs (Intel Xeon).", "Together these used 74 vCPU-minutes."]}}